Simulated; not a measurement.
{"formula": "Rb2U2NpS6", "space_group": "C2/m", "property": "Mössbauer parameters", "of": {"nucleus": "237Np"}, "method": {"name": "r²SCAN+rVV10", "program": "dft", "known_error": "In our tests its isomer shifts missed 6 measured ones by 6 mm/s on average, of a range of 92."}, "notes": ["The parameters are for atoms at rest. They are calculated with harder PAW data than usual. Velocities are for the γ ray of 59.54 keV.", "The isomer shift is against NpAl₂, from the density at the nucleus by a straight line that is fitted to the measured shifts of 6 sites. So few sites, of which only one is in a metal, make the known error itself unsure. The one of Np(VI) was missed by 16 mm/s when it was left out of the fit. We haven't compared this nucleus's calculated couplings with measured ones.", "Spin–orbit coupling is left out, which can move the gradients at and beside U and Np. In our tests it moved some heavy elements' by next to nothing, and Bi's in Bi₂Se₃ by over half.", "The remaining notes are on the crystal's structure and ground state.", "A partly filled 5f shell has several states in r²SCAN, and a calculation can end in one that is up to 0.1 eV per atom above the lowest, with another gap and another ranking of the magnetic orders.", "The ground state's moments on uranium and neptunium are the spins alone, without the orbital moments that spin–orbit coupling brings. The real moments on uranium and neptunium, and their order, may be quite different, or they may vanish.", "r²SCAN puts the filled 5f levels of uranium and neptunium too high and the empty ones too low, which can close a gap, and then makes its magnetic order unreliable.", "r²SCAN+rVV10 can give a metal moments that are too large, or that the real one lacks, and can choose the wrong order."], "caution": "Some of these results are doubtful; see the notes after them.", "structure": {"cell": {"a": 7.119, "b": 12.258, "c": 8.07, "beta": 107.02}, "sites": [["Rb", "4g", 0, 0.1662, 0], ["U", "4h", 0, 0.3344, 0.5], ["Np", "2c", 0, 0, 0.5], ["S", "4i", 0.2735, 0, 0.3103], ["S", "8j", 0.2285, 0.1702, 0.6901]], "relaxed_in": "r²SCAN+rVV10", "starting_structure": "a calculated one from the Alexandria database"}, "values": {"sites": {"Np": {"isomer_shift_mm_per_s": 19, "quadrupole_coupling_mm_per_s": null}}}, "ground_state": {"method": "r²SCAN+rVV10", "program": "dft", "energy_above_hull_meV_per_atom": 8, "magnetic_order": "ferromagnetic", "kind_of_order_is_decided_in_this_method": false}, "notes_on_the_results": {"notes": ["At Np the quadrupole coupling comes out as 30.03 mm/s in size. That isn't given as a value, since a coarser mesh of k-points changes it by 9.09 mm/s.", "No quadrupole coupling is given as a value, since the f shell may be partly filled, and this calculation can't be relied on for which of its orbitals are filled.", "No hyperfine field is given, since at Np it usually comes mostly from the 5f electrons' orbital moment, which needs spin–orbit coupling.", "The remaining notes are on the crystal's structure and ground state.", "The magnetic order is undecided, since the states that were compared may fill their orbitals differently.", "The ground state's bands, in r²SCAN+rVV10, touch or overlap only slightly, and that functional can close a real gap.", "Spin–orbit coupling takes the ground state's density of states at the Fermi level from 0.14 to 0.00 per eV per atom."]}, "run_times": {"this_property": ["r²SCAN+rVV10 single point with electric field gradients (11 atoms, 567 k-points, spin-polarised, 800 eV cutoff): 15 min on 16 vCPUs (Intel Xeon).", "r²SCAN+rVV10 single point with electric field gradients (11 atoms, 294 k-points, spin-polarised, 800 eV cutoff): 21 min on 32 vCPUs (Intel Xeon).", "r²SCAN+rVV10 single point with electric field gradients, with its SCF unconverged (11 atoms, 294 k-points, spin-polarised, 800 eV cutoff): 18 min on 16 vCPUs (Intel Xeon).", "Together these used 20 vCPU-hours."]}}